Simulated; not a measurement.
{"material": "amorphous Hf₅₈Al₂₅Ta₁₇ oxide", "nominal_atomic_percent": {"Al": 8.45, "Hf": 19.59, "O": 66.22, "Ta": 5.74}, "how_its_cells_were_made": "The learned potential PET-MAD-S 1.6 cooled 6 melts of about 99 atoms (starting temperature 4200 to 4500 K) at 92 to 99 K/ps, with its pressure corrected to DFT's, to 45% of their starting temperature, and then to 300 K in a few ps. VASP, in r²SCAN+rVV10 without spin, then relaxed each glass's atoms and volume at 0 K. Springs kept the hot anions from pairing. So fast a quench leaves more disorder than a real glass has, and the composition may really crystallise or unmix.", "cell": "Number 1 of 6. One cell's values scatter about the glass's.", "atoms_in_the_cell": {"Al": 8, "Hf": 19, "O": 65, "Ta": 6}, "structure": {"method": "A learned potential's quench, last relaxed in r²SCAN+rVV10 by our DFT code.", "cubic_cell_side_angstrom": 10.461, "positions_angstrom": {"Al": [[7.01, 3.76, 9.23], [2.83, 8.54, 5.62], [6.42, 8.06, 6.26], [4.82, 2.85, 2.46], [8.16, 10.39, 0.24], [7.53, 8.06, 8.76], [6.93, 5.44, 6.64], [10.23, 9.24, 8.59]], "Hf": [[5.53, 6.52, 0.12], [3.05, 0.56, 7.33], [5.17, 0.48, 4.76], [4.34, 3.9, 7.99], [9.57, 5.62, 8.76], [9.95, 2.27, 9.6], [1.78, 5.13, 0.26], [0.22, 1.57, 2.32], [5.36, 9.85, 0.87], [2.3, 2.59, 4.93], [8.07, 9.23, 3.42], [7.04, 5.39, 3.6], [6.78, 0.82, 7.83], [9.31, 3.33, 6.64], [5.07, 7.92, 3.49], [3.05, 2.35, 0.37], [8.66, 6.59, 1.31], [1.97, 9.91, 10.41], [3.86, 5.78, 5.4]], "O": [[7.02, 0.73, 3.38], [7.17, 9.3, 7.4], [5.07, 5.81, 3.76], [4.77, 1.52, 1.21], [1.29, 1.23, 6.37], [5.63, 4.85, 9.41], [9.5, 7.59, 7.93], [5.89, 2.6, 8.44], [1.79, 8.71, 1.62], [0.95, 3.17, 0.35], [1.39, 3.24, 2.9], [0.42, 0.37, 9.22], [10.43, 3.7, 8.23], [1.22, 5.89, 8.82], [3.0, 8.94, 7.55], [1.17, 8.36, 9.34], [6.69, 0.46, 9.87], [3.71, 3.89, 1.54], [3.0, 7.49, 4.01], [7.87, 4.47, 7.8], [8.63, 1.79, 7.98], [3.58, 5.81, 7.52], [3.32, 10.22, 5.28], [1.08, 8.85, 4.63], [6.81, 5.62, 1.44], [4.61, 7.75, 5.76], [7.41, 9.48, 1.5], [1.3, 1.03, 3.99], [4.86, 7.74, 1.57], [4.13, 2.14, 3.96], [9.71, 5.64, 6.61], [1.86, 0.95, 1.29], [6.4, 9.16, 4.78], [0.34, 3.61, 5.27], [6.43, 3.36, 3.11], [10.24, 5.75, 0.3], [8.03, 6.58, 9.81], [7.22, 7.41, 2.98], [9.67, 0.07, 3.36], [6.13, 8.27, 9.9], [1.41, 5.84, 2.26], [9.2, 1.51, 5.45], [9.08, 8.66, 5.14], [3.81, 9.43, 10.24], [8.47, 3.56, 10.13], [2.96, 1.1, 9.23], [9.05, 5.29, 2.82], [5.36, 4.66, 6.29], [0.2, 9.43, 6.87], [8.77, 9.22, 9.58], [2.5, 4.6, 4.72], [4.8, 9.87, 2.93], [7.14, 6.57, 5.3], [1.76, 7.2, 6.46], [0.27, 6.39, 4.41], [6.63, 6.9, 7.64], [3.39, 2.6, 6.71], [2.98, 3.87, 9.46], [7.9, 4.06, 5.17], [5.01, 0.4, 6.95], [9.35, 2.89, 3.18], [9.33, 1.11, 0.8], [9.76, 7.98, 2.39], [6.67, 1.69, 5.69], [3.35, 6.54, 10.1]], "Ta": [[10.29, 7.43, 6.07], [1.19, 7.67, 2.97], [7.73, 2.26, 4.15], [0.1, 0.1, 5.23], [2.56, 7.2, 8.45], [0.25, 4.56, 3.62]]}}, "density": {"method": "The volume that VASP's r²SCAN+rVV10 gave after the learned potential's quench.", "known_error": "It was 4% from the measured density (root mean square) in 45 oxide glasses and dense films.", "g_per_cm3": 8.31}, "thermal_conductivity": {"method": "Calculated by the harmonic theory of Allen and Feldman, in r²SCAN+rVV10 without spin, by our plane-wave PAW DFT code. That relaxed the cell's atoms again at its volume, to 0.003 eV/Å, and found its force constants by perturbation theory, at 500 eV and Γ. They were interpolated to 4×4×4 wavevectors, with the long-ranged forces of the Born charges. A mode's diffusivity sums its couplings to the others by the heat flux, and we gave that sum's delta function a Gaussian's standard deviation of 1.3 meV, which is four spacings of the lower half of the modes. The modes have Bose–Einstein statistics, and the structure is frozen at every temperature. Anharmonicity, the long free paths of sound waves, any electrons' heat and a film's interfaces are left out.", "known_error": "It usually reads low, and it failed its check on films. For about 55 bulk oxide glasses at room temperature, it gave a median 0.8 of the measured value, and 0.65 to 1.1 for eight in ten. About a quarter of those were measured as diffusivities, which we multiplied by our own heat capacities. For 19 oxide and nitride films the median was 0.8 too, but that range was 0.5 to 1.6, and it predicted the changes between one laboratory's films no better than assuming none. In–Zn and In–Ga–Zn oxides read 0.45 to 0.75, and no oxide of Hf or Zr could be checked. Other temperatures are nearly unchecked, and the cold values can be much lower still, as Si₃N₄'s was at 100 K.", "at_300_k_w_per_m_k": 0.88, "along_x_y_and_z_at_300_k_w_per_m_k": [0.83, 0.906, 0.904], "by_temperature_w_per_m_k": {"100 K": 0.395, "150 K": 0.566, "200 K": 0.702, "250 K": 0.805, "300 K": 0.88, "400 K": 0.977, "500 K": 1.03, "600 K": 1.07}}, "dielectric_response": {"method": "Perturbation theory in r²SCAN+rVV10 by our DFT code, on a shifted 2×2×2 mesh, with the ions' part from the harmonic modes at Γ. One soft mode can dominate that part in a cell.", "known_error": "These weren't themselves checked against measurements. In 356 oxide cells both constants were a median 2% above those of a method in VASP, whose static constant erred by about 25% against measured oxides. That one was 1.6 to 1.8 times too high for five of nine films with much La or Zr, and only 0.4 to 0.6 of the four highest measured constants, those of Nb₂O₅, SrTa₂O₆, LaLuO₃ and a bismuth borate.", "electronic_dielectric_constant": 4.28, "static_dielectric_constant": 20.2, "mean_born_charges_e": {"Al": 3.01, "Hf": 5.1, "O": -2.42, "Ta": 6.04}}, "run_times": ["r²SCAN+rVV10 relaxation, perturbation theory with a field and Allen–Feldman sums in our DFT code (98 atoms): 636 s on 16 vCPUs (AMD EPYC)."]}